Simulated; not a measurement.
{"formula": "Cd5Te4S", "space_group": "R3m", "property": "large polarons", "method": {"name": "r²SCAN+rVV10, by Fröhlich's model and Feynman's solution of it, from the band masses, the Born charges and the vibrations at Γ, with the response to a field in r²SCAN", "program": "dft", "known_error": "In our tests on six simple semiconductors and halides, the electrons' coupling lay within 20% of the value that follows from measurements in five (listed by Devreese, arXiv:cond-mat/0004497) and was half of it in CuCl (whose measured phonon we took from memory), and holes, edges of d or f bands and compounds of Pb, Bi or Po weren't tested."}, "notes": ["Spin–orbit coupling is left out. Where an edge is made of the levels of Te, other than s levels, it can change that carrier's mass severalfold, and the other values change with the mass.", "Masses are in electron masses, at the polar phonons' energy from each band edge, and α is the Fröhlich coupling. The model leaves out short-range forces, which can trap a carrier whatever its α.", "The remaining notes are on the crystal's structure and ground state.", "Without spin–orbit coupling, a narrow gap in r²SCAN+rVV10 of a compound of Sb, Te, Hg or Tl can be too wide as well as too narrow.", "With spin–orbit coupling a gap in r²SCAN+rVV10 is usually too narrow, so it needn't be nearer the real one than the gap without."], "caution": "Some of these results are doubtful; see the notes after them.", "structure": {"cell": {"a": 4.513, "c": 55.361}, "sites": [["Cd", "3a", 0, 0, 0], ["Cd", "3a", 0, 0, 0.1949], ["Cd", "3a", 0, 0, 0.3898], ["Cd", "3a", 0, 0, 0.5974], ["Cd", "3a", 0, 0, 0.7923], ["Te", "3a", 0, 0, 0.1441], ["Te", "3a", 0, 0, 0.5466], ["Te", "3a", 0, 0, 0.7416], ["Te", "3a", 0, 0, 0.949], ["S", "3a", 0, 0, 0.3441]], "relaxed_in": "r²SCAN+rVV10", "starting_structure": "a calculated one from the Materials Project"}, "values": {"electron_frohlich_coupling": 0.349, "electron_polaron_binding_meV": 8.2, "electron_polaron_mass_m_e": 0.12, "hole_frohlich_coupling": 0.804, "hole_polaron_binding_meV": 19, "hole_polaron_mass_m_e": 0.76, "mean_longitudinal_polar_phonon_meV": 23}, "ground_state": {"method": "r²SCAN+rVV10", "program": "dft", "energy_above_hull_meV_per_atom": 31, "magnetic_order": "none"}, "notes_on_the_results": {"notes": ["ε∞ is 7.29 and ε₀ is 10.7, and 1/ε∞ − 1/ε₀, as a mean over directions, is 0.0433. The longitudinal polar modes that screen most lie between 20 and 25 meV.", "Electrons, at Γ: the conductivity mass is 0.11, and α uses ⟨√m⟩² = 0.11. Summed over the polar modes, α is 0.35, and with a mean phonon of 23 meV the length √(ħ/2mω) is 38.7 Å. The polaron is bound by 8.2 meV, and its mass is 0.12.", "Holes, at Γ: the conductivity mass is 0.64, and α uses ⟨√m⟩² = 0.59, over 2 bands. Summed over the polar modes, α is 0.80, and with a mean phonon of 23 meV the length √(ħ/2mω) is 16.7 Å. The polaron is bound by 18.9 meV, and its mass is 0.76. With the band's anisotropy, the coupling adds to the polaron's mass, to first order, as α = 0.98 would in a round band. By direction and band, the masses run from about 0.087 to 3.6 or more, so one mass stands for them only roughly.", "Each band within 0.12 eV of an edge is calculated out to 0.4 Å⁻¹ from it, and interpolated smoothly between the calculated directions. The conductivity mass is from the carriers' mean squared speed in those bands, by Boltzmann's weights. Their kT is set to two fifths of the phonons' energy, so that a parabolic band's current would be carried at that energy.", "For the coupling and the range of masses, a band is taken as a parabola in each direction, which understates α and the polaron's mass where it flattens further out. Where it doesn't reach the phonons' energy, the parabola is fitted where it comes nearest to that, and is rough. In the coupling, a split-off band counts by its Boltzmann factor at 300 K, or is left out if it's over 0.04 eV away and flat in some direction. A polaron's mass is the conductivity mass times the factor that Feynman's whole solution gives for the ellipsoid that best fits its band.", "With so narrow a calculated gap, ε∞ and a light band's mass can be far off, and the polarons' values with them."]}, "run_times": {"this_property": ["r²SCAN+rVV10 finite-difference Γ-point phonons with their ground state (10 atoms, 128 k-points): 2.3 min on 16 vCPUs (AMD EPYC).", "r²SCAN DFPT permittivity and Born charges with their ground state (10 atoms, 128 k-points, further k-points of its own for the field's response): 8.9 min on 4 vCPUs (Intel Xeon 6975P-C).", "r²SCAN+rVV10 single point with band energies (10 atoms, 100 k-points, bands at 56 k-points): 18 s on 16 vCPUs (AMD EPYC).", "r²SCAN+rVV10 single point with band energies (10 atoms, 100 k-points, bands at 169 k-points): 2.9 min on 4 vCPUs (Intel Xeon).", "Together these used 88 vCPU-minutes."]}}